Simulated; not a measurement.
{"formula": "Li4Ca2MgSi2N6", "space_group": "C2/m", "property": "point defect", "of": {"defect": "Mg on Li's site"}, "method": {"name": "r²SCAN supercell at one k-point, searched from several starting structures in PBEsol, corrected for its size, and set against HSE06's band edges", "program": "VASP 6.6.1, with our DFT code for the band edges and the permittivity, and pydefect 0.10.1 for the correction"}, "notes": ["Charges from +1 to −1 were calculated, in a supercell of 90 atoms whose images lie 9.8 Å apart. There, at one mean-value k-point, away from Γ, VASP relaxed ten defect structures with PBEsol, and then, with r²SCAN, the best at each charge that the defect held. A relaxation stops, often at its first step in the second functional, once it is predicted to gain under 4 meV more in the first or 8 meV in the second, and that gain is counted. One that runs out of steps may have up to 50 meV left. The size correction (after Kumagai and Oba) uses a static permittivity of 10 to 31 by axis.", "The remaining notes are on the crystal's structure and ground state.", "The gap in r²SCAN is typically 20 to 30% too narrow, by our tests."], "caution": "Some of these results are doubtful; see the notes after them.", "values": {"host_band_gap_eV": 4.59, "stable_charges": [1, 0], "further_charges_may_be_stable": true, "transition_levels": [{"charges": "+1/0", "above_valence_band_eV": null, "below_conduction_band_eV": null}], "formation_energy_with_fermi_level_at_valence_band_top_eV": {"+1": -1.89, "0": null}, "formation_energy_with_fermi_level_in_mid_gap_eV": 0.4, "growth_for_these_energies": {"favours_the_defect": "most", "chemical_potentials_from_elements_at_0_K_eV": {"Mg": -0.04, "Li": -0.08}, "in_equilibrium_with": ["solid CaMg₃SiN₄ from the Materials Project", "solid CaMgSi from the Materials Project"]}, "opposite_growth": {"chemical_potentials_from_elements_at_0_K_eV": {"Mg": -1.08, "Li": -0.48}, "in_equilibrium_with": ["N₂ gas at 1000 K and 1 bar", "solid Li₂SiN₂ from our own calculations", "solid Li₅SiN₃ from our own calculations", "solid Li₄Ca₃Si₂N₆ from the Materials Project"], "adds_to_formation_energy_eV": 0.64}, "unpaired_electrons": {"+1": 0, "0": 1}}, "structure": {"cell": {"a": 5.876, "b": 9.774, "c": 5.597, "beta": 94.88}, "sites": [["Li", "8j", 0.1611, 0.1711, 0.6244], ["Ca", "4g", 0, 0.3221, 0], ["Mg", "2a", 0, 0, 0], ["Si", "4i", 0.3213, 0, 0.3674], ["N", "4i", 0.378, 0, 0.6873], ["N", "8j", 0.1776, 0.1442, 0.2521]], "relaxed_in": "r²SCAN", "starting_structure": "a calculated one from the Materials Project"}, "ground_state": {"method": "r²SCAN", "program": "our DFT code", "energy_above_hull_meV_per_atom": 0, "magnetic_order": "none"}, "notes_on_the_results": {"notes": ["Aligned by the mean electrostatic potential, HSE06's valence-band top lies 0.61 eV below r²SCAN's, and its conduction-band bottom 0.18 eV above r²SCAN's, whose gap is 3.80 eV with the supercell's settings. Unless it is said below, a deep level stays put while those edges move, so its depth changes by that edge's shift.", "It isn't known whether the defect can turn negative.", "At a charge of +1, it has 4 N at 2.09 to 2.13 Å, 2 Li at 2.40 to 2.55 Å and 1 Si at 2.54 Å, where Li had 4 N at 2.11 to 2.18 Å, 2 Li at 2.25 to 2.38 Å and 1 Si at 2.45 Å. At a charge of 0 the defect has the localised electron. It is shared by two Ca, which close from 3.35 to 3.22 Å and hold 27% and 18% of its orbital.", "The following capture's numbers are only for information, and aren't settled, since the energy of one of its two charges isn't. At a charge of 0 the defect can capture a hole from the valence-band top, which frees 4.16 eV. The atoms then move, by 1.7 amu^½ Å in mass-weighted distance, and give 0.88 eV to phonons, so the emission peaks at 3.28 eV. Of that relaxation, 0.28 eV is the correction for the cell's size, mostly for the ions' polarisation beyond it. The motion and its forces are only those within the cell. By the forces that set off that motion, the phonons' mean energy is 67 meV, and so the Huang–Rhys factor is 13. That makes the band 0.57 eV wide at half its height in the cold, and 0.62 eV at 300 K. The two states' parabolas cross 3.1 eV up, which is the classical barrier to capture without light. Any error in HSE06's gap passes into these energies.", "At a charge of −1 the extra electrons spread widely from each of the search's usual starting structures that settled in PBEsol, whose conduction band lies too low. So four distorted starting structures were relaxed again at a k-point where that band lies 0.18 eV higher. None gave a settled structure with those electrons localised in the gap. A DX centre isn't ruled out.", "At a charge of 0 the electron is loosely trapped. In our tests such ones came out up to 1.1 eV deeper than in HSE06, so that charge's energy and levels aren't settled.", "These numbers aren't settled, and are only for information. With the Fermi level at the valence-band top, the formation energy came out at 2.27 eV at a charge of 0. A localised carrier's energy is from an orbital of the distorted cell without it, and moves with its band edge from r²SCAN to HSE06. Counted from the valence-band top, the runs put the level (+1/0) at 4.16 eV.", "N₂ is taken as no richer than at 1000 K and 1 bar, and all else is at 0 K. With the Fermi level less than 1.89 eV above the valence-band top its energy is below zero, so it would form until it had pushed the Fermi level back.", "Only the nearest neighbours are listed, so longer bonds may be left out. HSE06 often makes so wide a gap too narrow, by a few tenths of an eV or, in the widest, by over 2 eV, so levels may lie further from one edge or both than is given, and one just inside the true gap may be missed. The edges' error also passes into the formation energies of charged states, and of those with a shallow or localised carrier."], "on_the_method": {"known_error": "This sort of defect wasn't checked systematically, but donors' levels deeper than 0.1 eV were 0.4 eV from measured ones on average, and anion vacancies' 0.6 eV; formation energies were 0.5 eV off for Schottky and Frenkel pairs, nearly all in halides, and a like calculation of neutral oxygen vacancies was 0.8 eV off."}}, "run_times": {"this_property": ["Our DFT code, r²SCAN single point (15 atoms, 60 k-points): 8 s on 4 vCPUs (AMD EPYC).", "Our DFT code, HSE06 single point with band energies (15 atoms, 36 k-points, bands at 5 k-points): 34 s on 16 vCPUs (AMD EPYC).", "Our DFT code, r²SCAN single point with band energies (15 atoms, 126 k-points, bands at 4 k-points): 12 s on 4 vCPUs (AMD EPYC).", "Our DFT code, r²SCAN DFPT Γ-point phonons, permittivity and Born charges with their ground state (15 atoms, 60 k-points, further k-points of its own for the field's response): 26 s on 16 vCPUs (AMD EPYC).", "Our DFT code, r²SCAN DFPT Γ-point phonons with their ground state (15 atoms, 240 k-points): 39 s on 16 vCPUs (AMD EPYC).", "pydefect, finite-size charge corrections, 14 runs: 2 to 4 s each on 4 vCPUs (Intel Xeon), summing to 32 s.", "Its runs, timed or not, include those on the perfect crystal, and any on an element, but not those behind its hull of competing phases."]}}